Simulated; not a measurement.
{"series": "Ni(CH2CHCH)*, on the clean faces of conductors", "what_changes": "the face", "about": "These values are gathered from the members' own records, and the series may have further members that aren't given here. A pair of members is compared in the methods that have both. The methods disagree on it if two put it in opposite orders, each by more than any stated margin, and it's otherwise too close to tell if one is within that margin. Signs are counted likewise. A percentage is null where the mean size is within the margin. Agreement between methods doesn't show that they're right.", "quantities": [{"quantity": "the energy of Ni(solid) + 3 CH4(g) → Ni(CH2CHCH)* + 4 H2(g), in eV", "methods_and_checks": ["Plane-wave PAW DFT. rev-vdW-DF2 made the structures and vibrations, from starts that learned potentials proposed, and r²SCAN+rVV10, optB88-vdW and RPBE are single points on those structures. optB88-vdW is close kin to rev-vdW-DF2, so their agreement shows little, and RPBE has no dispersion, so it binds large fragments too weakly. A star marks what is adsorbed. Each fragment is alone in its cell on a clean face, where a film that grows is crowded and rough. Energies are electronic, with no zero-point energy unless they say so. Against 9 binding energies of H, O and small molecules on Ru, Rh and Ir, derived from measurements, the mean absolute error was 0.33 eV (29% of the mean size) in rev-vdW-DF2, 0.49 (43%) in r²SCAN+rVV10, 0.33 (29%) in optB88-vdW and 0.29 (25%) in RPBE. In rev-vdW-DF2, all of them were too strong. RPBE's error is mostly that of NH₃ and two alkanes, which it binds too weakly or not at all. In rev-vdW-DF2, 7 differences between them of over 0.2 eV (0.61 on average) were 25% off, and 100% had the right sign. So rev-vdW-DF2 missed our pass mark (0.2 eV and 25%, with differences under 50% off and 85% right in sign). Trends between faces are barely tested. No measured case had a halogen, a precursor or a large ligand, or was on Mo or a compound. In all 26 whole reactions that were checked against tabulated enthalpies (of metal halides, carbonyls and RuO₄), all four methods put the way from the gaseous precursor to the film too far uphill, by a mean 1.6 to 1.9 eV a molecule (47% to 57% of the mean size). Their spread doesn't show this error, and how it's shared among the steps is unknown."], "members": [{"member": "Ni(111)", "rev-vdW-DF2": 3.53, "r²SCAN+rVV10": 3.89, "optB88-vdW": 3.61, "RPBE": 4.81}, {"member": "NiAl(100)", "rev-vdW-DF2": 1.63, "r²SCAN+rVV10": 1.94, "optB88-vdW": 1.57, "RPBE": 2.43}, {"member": "NiAl(110)", "rev-vdW-DF2": 3.85, "r²SCAN+rVV10": 4.22, "optB88-vdW": 3.83, "RPBE": 4.84}, {"member": "NiSi(010)", "rev-vdW-DF2": 1.84, "r²SCAN+rVV10": 1.95, "optB88-vdW": 1.89, "RPBE": 2.75}, {"member": "NiSi(111)", "rev-vdW-DF2": 1.71, "r²SCAN+rVV10": 1.87, "optB88-vdW": 1.72, "RPBE": 2.66}, {"member": "NiSi₂(111)", "rev-vdW-DF2": 2.81, "r²SCAN+rVV10": 3.08, "optB88-vdW": 2.82, "RPBE": 3.63}, {"member": "Ni₂Al₃(10-11)", "rev-vdW-DF2": 1.96, "r²SCAN+rVV10": 2.38, "optB88-vdW": 1.81, "RPBE": 2.66}, {"member": "δ-Ni₂Si(100)", "rev-vdW-DF2": 2.78, "r²SCAN+rVV10": 3.01, "optB88-vdW": 2.88, "RPBE": 3.74}], "agreement": {"margin": 0.05, "all methods but RPBE": {"on_each_member's_sign": {"agree": 8, "disagree": 0}, "on_each_pair's_order": {"agree": 24, "disagree": 3, "too_close_to_tell": 1}}, "all methods": {"on_each_member's_sign": {"agree": 8, "disagree": 0}, "on_each_pair's_order": {"agree": 22, "disagree": 3, "too_close_to_tell": 3}}, "r²SCAN+rVV10 against rev-vdW-DF2": {"on_each_member's_sign": {"agree": 8, "disagree": 0}, "on_each_pair's_order": {"agree": 25, "disagree": 1, "too_close_to_tell": 2}, "mean_difference": 0.279, "mean_absolute_difference_as_percent_of_the_mean_size": 11.1, "mean_absolute_difference_in_changes_between_members_as_percent_of_their_mean_size": 12.9}, "optB88-vdW against rev-vdW-DF2": {"on_each_member's_sign": {"agree": 8, "disagree": 0}, "on_each_pair's_order": {"agree": 26, "disagree": 1, "too_close_to_tell": 1}, "mean_difference": 0.0025, "mean_absolute_difference_as_percent_of_the_mean_size": 2.4, "mean_absolute_difference_in_changes_between_members_as_percent_of_their_mean_size": 9.4}, "RPBE against rev-vdW-DF2": {"on_each_member's_sign": {"agree": 8, "disagree": 0}, "on_each_pair's_order": {"agree": 24, "disagree": 1, "too_close_to_tell": 3}, "mean_difference": 0.926, "mean_absolute_difference_as_percent_of_the_mean_size": 36.8, "mean_absolute_difference_in_changes_between_members_as_percent_of_their_mean_size": 19.3}}}]}